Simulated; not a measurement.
{"material": "amorphous Hf₈₀Y₂₀ oxynitride with 47% N", "family": "amorphous high-κ oxides", "design": {"base": "Hf", "second": "Y", "second_percent": 20, "third": null, "third_percent": 0, "fourth": null, "fourth_percent": 0, "nitrogen": 47}, "nominal_atomic_percent": {"Hf": 31.52, "N": 28.48, "O": 32.12, "Y": 7.88}, "method": "The learned potential PET-MAD-S 1.6 cooled 6 melts of about 101 atoms (starting temperature 4500 K) at 98 to 300 K/ps, with its pressure corrected to DFT's, to 45% of their starting temperature, and then to 300 K in a few ps. r²SCAN+rVV10 then relaxed each glass's atoms and volume at 0 K. Springs kept the hot anions from pairing. So fast a quench leaves more disorder than a real glass has, and the composition may really crystallise or unmix. VASP then calculated the cells in r²SCAN+rVV10 at one k-point, without spin. A cell counts as relaxed if no force is over 0.15 eV/Å. A learned potential proposes how the ions follow a strain or a field, and directions in which it slides are pinned. That can leave one cell's modulus a fifth too high. The moduli are Voigt's averages, an upper bound. Neighbours are counted within 1.32 times the cation's usual distance to its three nearest anions, and their means are over the cations. The mean bond length averages each kind of bond's median. The formation energy is from the elements' crystals and molecules, whose runs had their own cutoff and k-meshes, with no correction. The electrons' responses are plain r²SCAN's. The spectrum is of independent electrons on a finer mesh, with the empty bands raised by HSE06's shift. Tauc's line is fitted where α is 30,000 to 200,000 per cm, and no gap is given where it ends well below the cells' lowest transitions. The index is at 633 nm, from ε∞ in a finite field, with that spectrum's dispersion.", "check_against_measurements": {"summary": "Against measurements on dense films and bulk glasses of oxides and oxynitrides, this method's mean error, and its root-mean-square error in a change, were: density 1% low and 5% (45 cases); Young's modulus 18% low and 21% (29 cases); index 1% high and 3% (34 cases); dielectric constant κ 3% low and 37% (76 cases); Tauc gap 13% low and 23% (31 cases, and 1 with no value). Over amorphous materials of all sorts, they were 1% high and 2% for 50 bond lengths, and 1% high and 13% for 53 coordination numbers. No formation energy or thermal conductivity was compared.", "properties": {"density": {"bar": "met", "least_change_taken_as_resolved": "12%"}, "Young's modulus": {"bar": "missed, with an error in a change of 21% (23% among films), against a bar of 11% and 64% for predicting no change", "least_change_taken_as_resolved": "26%"}, "refractive index": {"bar": "missed, with an error in a change of 4.1% among films, against a bar of 3.5% and 19% for predicting no change", "least_change_taken_as_resolved": "7%"}, "dielectric constant κ": {"bar": "missed, with an error in a change of 37% (45% among films), against a bar of 15% and 90% for predicting no change", "least_change_taken_as_resolved": "57%"}, "Tauc gap": {"bar": "missed, with an error in a change of 23%, against a bar of 9% and 39% for predicting no change", "least_change_taken_as_resolved": "26%"}, "mean bond length": {"bar": "missed, with an error in a change of 2.7% among films, against a bar of 2% and 22% for predicting no change", "least_change_taken_as_resolved": "4%"}, "mean coordination number": {"bar": "missed, with an error in a change of 13% (15% among films), against a bar of 10% and 69% for predicting no change", "least_change_taken_as_resolved": "17%"}}}, "density_g_per_cm3": {"mean": 8.97, "standard_error": 0.06, "cells": 6}, "youngs_modulus_gpa": {"mean": 149.77, "standard_error": 2.067, "cells": 6}, "refractive_index": {"mean": 2.415, "standard_error": 0.013, "cells": 4}, "static_dielectric_constant": {"mean": 22.928, "standard_error": 0.615, "cells": 4}, "tauc_gap_ev": {"mean": 3.274, "standard_error": 0.062, "cells": 4}, "mean_coordination": {"mean": 5.857, "standard_error": 0.033, "cells": 6}, "mean_bond_length_angstrom": {"mean": 2.177, "standard_error": 0.003, "cells": 6}, "formation_energy_ev_per_atom": {"mean": -2.771, "standard_error": 0.006, "cells": 6}, "reuss_lower_bound_on_youngs_modulus_gpa": 136.634, "neighbours": {"Hf": {"N": {"number": 3.1, "median_distance_angstrom": 2.142}, "O": {"number": 2.616, "median_distance_angstrom": 2.11}}, "N": {"Hf": {"number": 3.424, "median_distance_angstrom": 2.142}, "Y": {"number": 0.68, "median_distance_angstrom": 2.403}}, "O": {"Hf": {"number": 2.562, "median_distance_angstrom": 2.11}, "Y": {"number": 0.985, "median_distance_angstrom": 2.32}}, "Y": {"N": {"number": 2.438, "median_distance_angstrom": 2.403}, "O": {"number": 3.979, "median_distance_angstrom": 2.32}}}, "spectrum": {"note": "Near and below the gap it includes the defect states that so fast a quench leaves.", "photon_energy_ev": [2.3, 2.8, 3.3, 3.8, 4.3, 4.8, 5.3, 5.8, 6.3], "epsilon_2": [0.0, 0.0, 0.021, 0.585, 1.997, 3.182, 4.332, 5.193, 5.661]}, "notes_on_the_results": {"remarks": ["1 of the 6 melts showed Bragg peaks at first, and ended amorphous only when cooled again, faster.", "HSE06's highest filled and lowest empty levels at Γ, which may be a defect's, lie 3.40, 3.65, 3.67, 3.00 eV apart in the cells. It puts the six levels on each side of the gap 0.78 eV further apart, on average, than r²SCAN does.", "Tauc's line is fitted to the cells' mean r²SCAN spectrum of independent electrons, raised by that much, where α is 30,000 to 200,000 cm⁻¹. α first reaches 10,000 cm⁻¹ at 3.55 eV and 100,000 cm⁻¹ at 4.10 eV.", "The cells' own indices are 2.448, 2.405, 2.420, 2.388, and those cells' mean density is 8.977 g/cm³."]}, "run_times": ["melt and quench on the learned potential PET-MAD-S 1.6 (with VASP's single points, to correct its pressure), 5 runs (99 to 104 atoms): 6,372 to 11,958 s each on 4 vCPUs (AMD EPYC).", "r²SCAN+rVV10 relaxation in VASP, 6 runs (99 to 104 atoms): 289 to 849 s each on 16 vCPUs (AMD EPYC, Intel Xeon).", "r²SCAN response to a field in VASP, 4 runs (99 to 104 atoms): 1,020 to 3,837 s each on 16 vCPUs (AMD EPYC, Intel Xeon).", "r²SCAN+rVV10 force constants in VASP, 4 runs (99 to 104 atoms): 550 to 1,781 s each on 16 vCPUs (AMD EPYC, Intel Xeon).", "r²SCAN+rVV10 elastic constants in VASP, 6 runs (99 to 104 atoms): 913 to 2,178 s each on 16 vCPUs (AMD EPYC, Intel Xeon).", "HSE06 levels in VASP, 4 runs (99 to 104 atoms): 260 to 410 s each on 16 vCPUs (AMD EPYC, Intel Xeon).", "r²SCAN optical spectrum in VASP, 4 runs (99 to 104 atoms): 723 to 1,056 s each on 16 vCPUs (AMD EPYC, Intel Xeon).", "melt and quench on the learned potential PET-MAD-S 1.6 (99 atoms): 3,695 s on 4 vCPUs (Intel Xeon)."]}